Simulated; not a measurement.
{"formula": "LiFe2F6", "space_group": "P4_2/mnm", "property": "magnetocrystalline anisotropy and orbital moments", "method": {"name": "r²SCAN with spin–orbit coupling, by second variation with a local stand-in for r²SCAN's exchange–correlation kernel in the spins' response", "program": "dft", "known_error": "On insulators with first-row d³ or high-spin d⁵ ions in our tests, it missed the measured anisotropy by up to 0.35 meV per magnetic atom."}, "notes": ["Orbital moments are means over a site's atoms, within atomic spheres, in second variation, and positive where parallel to the atom's spin.", "The finest k-mesh has 512 points, with 115 empty bands and a smearing of 0.05 eV.", "The anisotropy is for 0 K, and includes the dipolar energy. We haven't tested the orbital moments against measurements.", "An element's sites are numbered as they come in the structure.", "The remaining notes are on the crystal's structure and ground state.", "A measured crystal that otherwise matches it is reported with a distortion to a lower symmetry, which the calculated one lacks.", "A real form can lie above another if it is made at high pressure or temperature. DFT can also misrank two forms, as r²SCAN puts rutile above anatase, and hcp Co above bcc.", "In our tests on five chlorides and bromides, the gap in r²SCAN with a U was up to 1.5 eV too narrow. We have tested no fluoride, whose gap may be several eV too narrow.", "r²SCAN+U can choose the wrong magnetic order, or give one to a crystal that really has none."], "caution": "Some of these results are doubtful; see the notes after them.", "structure": {"cell": {"a": 4.67, "c": 9.103}, "sites": [["Li", "2a", 0, 0, 0], ["Fe", "4e", 0, 0, 0.3373], ["F", "4f", 0.2951, 0.2951, 0], ["F", "8j", 0.2984, 0.2984, 0.3308]], "relaxed_in": "r²SCAN+U (U = 2.5 eV on Fe)", "starting_structure": "a calculated one from the Materials Project"}, "values": {"anisotropy_constant_MJ_per_m3": 0.22, "anisotropy_energy_meV_per_magnetic_atom": 0.068, "easy_axis": "c", "direction_is_clear_of_the_known_error": false, "orbital_moments_μB": {"spins along c": {"Fe": 0.035}, "spins along a": {"Fe": 0.028}}}, "ground_state": {"method": "r²SCAN+U", "program": "dft", "energy_above_hull_meV_per_atom": 14, "magnetic_order": "antiferromagnetic"}, "notes_on_the_results": {"notes": ["In the calculated order, spins are parallel out to 2.96 Å, and opposed in all of the Fe–Fe pairs at 3.66 Å and in none at 4.67 Å. The real crystal's pattern can be another.", "Spin–orbit coupling is added to the collinear state by second variation. In r²SCAN the spin moments within atomic spheres are Fe ±3.76, F1 ±0.12 μB. This calculation leaves out the U, so its moments and gap differ from the ground state's. Without spin–orbit coupling, and on a rough k-mesh, the gap is about 0.3 eV.", "The easy axis comes out as c. Spins at right angles to it, along a, cost 0.068 meV per magnetic atom more, so K = 0.220 MJ/m³. In our tests on insulators semilocal functionals have missed by as much as this K, so which direction is easiest is in some doubt.", "In meV per magnetic atom, the energy along a less that along c is made of +0.045 from spin–orbit coupling in second variation and +0.024 from the dipolar fields of every atom's moment, an anion's too (without a sample's shape). Half the change in each element's spin–orbit energy is Li +0.000, Fe +0.012, F +0.032. That splits what two elements cause together equally between them, and would add up to the first part if second order were exact.", "The remaining notes are on the crystal's structure and ground state.", "The crystal lies 14 meV per atom above another structure of this formula, a measured one (COD 1000239) in space group P4_2nm."]}, "run_times": {"this_property": ["r²SCAN single point with force-theorem magnetic anisotropy (18 atoms, 64 k-points, spin-polarised): 34 s on 4 vCPUs (AMD EPYC).", "r²SCAN single point with force-theorem magnetic anisotropy (18 atoms, 64 k-points, 512-point k-mesh for the non-self-consistent bands, spin-polarised): 32 s on 16 vCPUs (AMD EPYC).", "pymatgen, Ewald sums of magnetic dipoles: 1 s on 4 vCPUs (AMD EPYC).", "Together these used 11 vCPU-minutes."]}}